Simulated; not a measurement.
{"formula": "AgBiVO5", "space_group": "P-1", "property": "electric field gradients and quadrupole couplings", "method": {"name": "r²SCAN", "program": "dft", "known_error": "In our tests on 74 crystals, none a known magnet or with a U, 83 quadrupole couplings lay typically 10% from the measured ones, but small ones can be far off, and in four salts with nearly degenerate d orbitals Fe's Mössbauer splittings were mostly 1.6 to 3 times too large."}, "notes": ["The gradients are for atoms at rest. Vzz is the tensor's principal value of largest size. A coupling is the size of eQVzz/h, for the isotope's tabulated quadrupole moment Q (Stone, IAEA, INDC(NDS)-0833, 2021, and for Bi arXiv:2503.19488). A site's number counts its element's sites in the structure's order. The gradients are calculated with harder PAW data than usual, which can change the gradients at elements other than Bi by about a tenth.", "Spin–orbit coupling is left out, which can move the gradients at and beside Bi. In our tests it moved some heavy elements' by next to nothing, and Bi's in Bi₂Se₃ by over half.", "The gradients are those of the magnetic state, whose order, uneven filling of the orbitals or slight distortion can give a site a gradient or an asymmetry that the structure's symmetry forbids. Where it makes a site's atoms differ, the largest is given. An NQR line leaves out the hyperfine field of that order, which would split it.", "The remaining notes are on the crystal's structure and ground state.", "r²SCAN can choose the wrong magnetic order, or give one to a crystal that really has none."], "caution": "The crystal's structure or ground state is in some doubt; see the notes after the results.", "structure": {"cell": {"a": 5.496, "b": 6.958, "c": 7.067, "alpha": 103.74, "beta": 113.06, "gamma": 98.73}, "sites": [["Ag", "2i", 0.188, 0.1431, 0.2754], ["Bi", "2i", 0.4087, 0.7455, 0.9878], ["V", "2i", 0.1529, 0.674, 0.3701], ["O", "2i", 0.0741, 0.4194, 0.2075], ["O", "2i", 0.1386, 0.2872, 0.6375], ["O", "2i", 0.2393, 0.9847, 0.9055], ["O", "2i", 0.2858, 0.8436, 0.2625], ["O", "2i", 0.3917, 0.7112, 0.6324]], "relaxed_in": "r²SCAN", "starting_structure": "a calculated one from the Open Quantum Materials Database"}, "values": {"sites": {"Ag": {"Vzz_1e21_V_per_m2": -6.4, "asymmetry": 0.22}, "Bi": {"Vzz_1e21_V_per_m2": -68.7, "asymmetry": 0.34, "Vzz_axis": "towards a neighbouring O", "isotope": "209Bi", "quadrupole_coupling_size_MHz": 701, "highest_NQR_line_MHz": 116}, "V": {"Vzz_1e21_V_per_m2": -1.8, "asymmetry": 0.44, "isotope": "51V", "quadrupole_coupling_size_MHz": 2.26, "highest_NQR_line_MHz": 0.475}, "O1": {"Vzz_1e21_V_per_m2": 3.75, "asymmetry": 0.49, "isotope": "17O", "quadrupole_coupling_size_MHz": 2.32, "highest_NQR_line_MHz": 0.667}, "O2": {"Vzz_1e21_V_per_m2": -1.09, "asymmetry": 0.45, "isotope": "17O", "quadrupole_coupling_size_MHz": 0.672, "highest_NQR_line_MHz": 0.194}, "O3": {"Vzz_1e21_V_per_m2": -10.2, "asymmetry": 0.45, "isotope": "17O", "quadrupole_coupling_size_MHz": 6.32, "highest_NQR_line_MHz": 1.83}, "O4": {"Vzz_1e21_V_per_m2": -5.52, "asymmetry": 0.39, "isotope": "17O", "quadrupole_coupling_size_MHz": 3.42, "highest_NQR_line_MHz": 0.998}, "O5": {"Vzz_1e21_V_per_m2": -4.99, "asymmetry": 0.59, "isotope": "17O", "quadrupole_coupling_size_MHz": 3.09, "highest_NQR_line_MHz": 0.874}}}, "ground_state": {"method": "r²SCAN", "program": "dft", "energy_above_hull_meV_per_atom": 56, "magnetic_order": "antiferromagnetic"}, "notes_on_the_results": {"notes": ["By Löwdin's projections, Bi's p orbital along the axis of Vzz holds 0.67 electrons, and the two across it 0.49 each on average. These counts move charge from anions to cations, so they compare only between sites with like neighbours, and to about 0.03 electron. In our tests an imbalance of under 0.2 electron followed the gradient poorly.", "The remaining notes are on the crystal's structure and ground state.", "The ground state's band edges weren't searched for again with spin–orbit coupling, so its gap with that may be too wide.", "Without a U, the gap in r²SCAN of a compound with moments on an open d shell can be several times too narrow."]}, "run_times": {"this_property": ["r²SCAN single point with electric field gradients (32 atoms, 120 k-points, spin-polarised, 800 eV cutoff): 6.2 min on 16 vCPUs (AMD EPYC).", "r²SCAN single point (32 atoms, 120 k-points, spin-polarised): 2.3 min on 16 vCPUs (AMD EPYC).", "Together these used 2.3 vCPU-hours."]}}